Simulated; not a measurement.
{"formula": "Nb4B3C2", "space_group": "Cmcm", "property": "orbital make-up of the electronic states", "method": {"name": "r²SCAN, with Löwdin's projections of the states", "program": "our DFT code", "known_error": "In our tests on 61 crystals, our DFT code and VASP agreed within 0.05 eV on a centre and 1 point on a share nine times in ten, but another choice of orbitals often changes a share by 10 to 60% of itself, and typically moves a centre by 0.1 eV, or by 0.3 for an early metal's d and 0.7 for a metal's p."}, "notes": ["Our DFT code projects the states on free atoms' orbitals, made orthogonal by Löwdin's method, and our own script averages over energy, so counts and shares are approximate.", "A shell's centre is the mean energy of the middle 80% of its filled states, over all its element's atoms, and its marks are the means around their 10% and 90% points. Its count includes its share of the bonds, so a formally empty shell has one too.", "Energies are from the Fermi level, and states are counted down to −17 eV. A shell may have gaps between its marks, so its centre is a mean and needn't be a level. Weight in a distant band can pull a mark far out, and the centre too.", "Densities of states are of both spins, and are converged to about 5%, except beside narrow peaks and in dips. Those at the Fermi level are averaged over about 0.1 eV, so beside a steep edge they take in its tail.", "The rest of the states lies in shells that aren't named, such as most elements' outer s, or in no orbital, as between the atoms. Most metals' empty p shells aren't projected on, so their neighbours' counts and shares take in part of that weight."], "structure": {"cell": {"a": 3.241, "b": 37.617, "c": 3.142}, "sites": [["Nb", "4c", 0, 0.0358, 0.25], ["Nb", "4c", 0, 0.6618, 0.25], ["Nb", "4c", 0, 0.7807, 0.25], ["Nb", "4c", 0, 0.8946, 0.25], ["B", "4c", 0, 0.4398, 0.25], ["B", "4c", 0, 0.4882, 0.25], ["B", "4c", 0, 0.5857, 0.25], ["C", "4c", 0, 0.7201, 0.25], ["C", "4c", 0, 0.8381, 0.25]], "relaxed_in": "r²SCAN", "starting_structure": "a measured one from the Crystallography Open Database"}, "values": {"filled_shells": {"Nb 4d": {"electrons_per_atom": 4.0, "centre_eV": null, "lower_mark_eV": null, "upper_mark_eV": -1.0}, "B 2p": {"electrons_per_atom": 2.4, "centre_eV": null, "lower_mark_eV": null, "upper_mark_eV": -2.8}, "C 2p": {"electrons_per_atom": 3.2, "centre_eV": -4.54, "lower_mark_eV": -6.3, "upper_mark_eV": -2.1}}, "states_at_the_fermi_level_per_eV_per_atom": 0.18, "mean_states_per_eV_per_atom_in_ranges_from_the_fermi_level": {"−1.5 to 0 eV": 0.27, "−0.3 to 0 eV": 0.17, "0 to 0.3 eV": 0.24, "0 to 1.5 eV": 0.4}, "shares_at_the_fermi_level_percent": {"Nb 4d": 81, "C 2p": 8, "B 2p": 8, "the rest": 3}, "states_at_the_fermi_level_per_eV_per_atom_of_its_element": {"Nb 4d": 0.33, "B 2p": 0.042, "C 2p": 0.065}}, "ground_state": {"method": "r²SCAN", "program": "our DFT code", "energy_above_hull_meV_per_atom": 0, "magnetic_order": "none"}, "notes_on_the_results": {"notes": ["Part of Nb 4d lies far down, among the s bands, which pull its lower mark down to −9.5 eV, and can pull its centre too, which comes out at −4.17 eV, so neither is given as a value.", "Part of B 2p lies far down, among the s bands, which pull its lower mark down to −10.0 eV, and can pull its centre too, which comes out at −5.55 eV, so neither is given as a value.", "Within 1.5 eV of the Fermi level the density of states, per eV and atom and averaged over about 0.1 eV, is highest (0.50) at the upper end of that range. Within 1.5 eV of the Fermi level it is lowest (0.16) at −0.35 eV."]}, "run_times": {"this_property": ["Our DFT code, r²SCAN single point with density of states (18 atoms, 11×11×11 k-mesh, 8,400-point k-mesh for the density of states): 71 s on 16 vCPUs (AMD EPYC)."]}}